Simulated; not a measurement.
{"formula": "Y6AmO12", "space_group": "R-3", "property": "refractive index and optical absorption", "method": {"name": "r²SCAN by independent particles, moved to HSE06's gap, without excitons, local fields, phonons or spin–orbit coupling", "program": "dft", "known_error": "We have no test on magnets, and in our tests on 54 other crystals with direct gaps over 1.2 eV, it missed the refractive index measured below the gap by 3% on average."}, "notes": ["Spin–orbit coupling, which is left out, splits a partly filled f shell, and may change the gap and this spectrum markedly.", "The onsets share the error of HSE06's gap. We have no test on such magnets, and in our tests on four magnetic dioxides of actinides HSE06 missed the measured gap by 0.3 eV on average.", "Coordinates of k are in the reciprocal axes of the conventional cell.", "The remaining notes are on the crystal's structure and ground state.", "Nearly all the compounds of Am from which the hull is built are copies of like elements' compounds, so a missing competing phase is likelier than usual.", "A partly filled 5f shell has several states in r²SCAN, and a calculation can end in one that is up to 0.1 eV per atom above the lowest, with another gap and another ranking of the magnetic orders. In our tests against measurement, r²SCAN bound trivalent americium too weakly, by about 0.8 eV for each Am atom, and tetravalent by 0.4. So it can make americium divalent where it really isn't.", "r²SCAN puts the filled 5f levels of americium too high and the empty ones too low, so the real gap may be much wider than r²SCAN's, as it was by 1.5 to 2 eV in our tests of three dioxides.", "r²SCAN can choose the wrong magnetic order, or give one to a crystal that really has none."], "caution": "Some of these results are doubtful; see the notes after them.", "values": {"refractive_index_at_long_wavelengths": 2.09, "electronic_permittivity": 4.37, "refractive_index_at_589_nm": 2.31, "refractive_index_at_589_nm_by_polarisation": {"across c": 2.34, "along c": 2.26}, "birefringence_at_long_wavelengths": 0.067, "birefringence_at_589_nm": 0.081, "abbe_number": null, "onset_of_direct_absorption_at_1_per_μm_eV": 2.09, "onset_above_band_gap_eV": 0.18, "onset_of_direct_absorption_at_10_per_μm_eV": 2.83, "direct_absorption_at_589_nm_per_μm": 1.3, "efficiency_of_an_ideal_solar_cell_0.5_μm_thick_by_direct_absorption_percent": 18.4}, "structure": {"cell": {"a": 9.89, "c": 9.399}, "sites": [["Y", "18f", 0.0393, 0.2523, 0.642], ["Am", "3a", 0, 0, 0], ["O", "18f", 0.0312, 0.2219, 0.3992], ["O", "18f", 0.0398, 0.1968, 0.8875]], "relaxed_in": "r²SCAN", "starting_structure": "a guess, made by putting other elements into another crystal's structure, with its cell estimated from like compounds, by learned potentials and a fit to DFT's volumes"}, "ground_state": {"method": "r²SCAN", "program": "dft", "energy_above_hull_meV_per_atom": 0, "magnetic_order": "ferromagnetic", "kind_of_order_is_decided_in_this_method": false}, "notes_on_the_results": {"notes": ["Every transition is moved up by 1.47 eV, which makes the least direct gap 2.00 eV, as in HSE06. The band gap in HSE06 is 1.91 eV, and without phonons nothing is absorbed between the two.", "The transition across r²SCAN's least direct gap, at the zone-boundary point k = (0, 1, 0.5), is forbidden or nearly so: its Kane energy 2|p|²/m is under 0.01 eV. The first transition at that point whose mean Kane energy is 1 eV or more lies 2.52 eV higher.", "The polarisations' onsets lie close together: their spread, from where one reaches 1 per μm to where all do, is 0.02 eV.", "Up to 9 eV, the mean ε₂, smoothed by 0.1 eV, has 5 peaks, of which the lowest in energy and the most prominent are 0.86 at 2.4 eV, 2.4 at 4.7 eV, 2.3 at 6.0 eV and 4.2 at 8.7 eV.", "Light of 589 nm lies above the direct gap, so the index there is the real part of a complex one, which we haven't tested and which can change fast with the wavelength. The mean index doesn't rise from 656 nm to 486, where it is 2.21 and 2.20, so it has no Abbe number.", "Sunlight (AM1.5G) offers 16.7 mA/cm² above the band gap of 1.91 eV, of which a film 500 nm thick on a mirror, with no reflection at its front, absorbs 12.5 by direct transitions. With only the radiative loss of a perfect absorber with that gap, a film's efficiency would be 18.4%. That is as uncertain as the absorption near the edge.", "The shift exceeds the gap that it corrects, so the strength of the absorption near the edge is uncertain. Where that absorption is strong, the index is uncertain too, even at long wavelengths. In a magnet one shift for all transitions is crude, and those within an ion's own shell, which colour many such crystals, are missing. With Am, spin–orbit coupling could lower the edge by anything from almost nothing to about 1.2 eV, and no value from this spectrum is corrected for that. If p, d or f levels of Am form a band edge, spin–orbit coupling mixes them, which can brighten a weak or forbidden transition, though not one that parity forbids. r²SCAN misplaces the f levels of Am, so the transitions from or to them are unreliable.", "The remaining notes are on the crystal's structure and ground state.", "The ground state's moments on americium are the spins alone, without the orbital moments that spin–orbit coupling brings. The real moments on americium, and their order, may be quite different, or they may vanish.", "The magnetic order is undecided, since the lowest states are too close to rank with confidence.", "The gap depends on the order: in r²SCAN and on the same k-points, another state, with opposed spins and no net moment, has a gap that is 0.13 eV wider."]}, "run_times": {"this_property": ["HSE06 single point with band energies (19 atoms, 54 k-points, bands at 3 k-points, spin-polarised): 3.1 min on 16 vCPUs (AMD EPYC).", "PBEsol+U single point, 2 runs (19 atoms, 3×3×3 k-mesh, spin-polarised): 22 to 31 s each on 4 vCPUs (Intel Xeon).", "PBEsol+U search for the lowest filling of the orbitals (19 atoms, 3×3×3 k-mesh, spin-polarised, light settings): 12 min on 4 vCPUs (Intel Xeon).", "HSE06 single point (19 atoms, 54 k-points, spin-polarised): 5.0 min on 16 vCPUs (Intel Xeon).", "r²SCAN single point with independent-particle optics, 2 runs (19 atoms, 160 k-points, spin-polarised): 51 s (1 k-point for the optics, 67 empty bands) and 6.6 min (100 empty bands, k·p interpolation between the k-points) on 16 vCPUs (Intel Xeon).", "Together these used 5.0 vCPU-hours."]}}